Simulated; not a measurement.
{"formula": "BaFe2S3", "space_group": "Pm", "property": "surface energy and band edges", "of": {"face": "(1 0 0)", "terminations": ["S, with Ba at 0.70 Å beneath it as cut", "S, with Ba at 0.74 Å beneath it as cut"]}, "method": {"name": "r²SCAN on a slab", "program": "dft"}, "notes": ["Those differ slightly, which adds to the error of any difference between the runs, and can by itself fail a check.", "The cut breaks 10.4 Ba–S (3.33 to 3.35 Å) bonds per nm², besides 5.2 Ba–S (4.05 to 4.09 Å) contacts, for the two new faces together.", "The slab's two sides differ, so its energy and stress are their means, and any pair of numbers is in the order of the terminations.", "The slab is bare and stoichiometric. A learned potential (PET-OMat) chose its cut.", "The remaining notes are on the crystal's structure and ground state.", "The crystal's structure is within 0.1 Å of space group Amm2.", "r²SCAN can choose the wrong magnetic order, or give one to a crystal that really has none."], "caution": "Some of these results are doubtful; see the notes after them.", "values": {"mean_surface_energy_J_per_m2": null, "ionisation_energy_eV": null, "electron_affinity_eV": null}, "structure": {"cell": {"a": 7.314, "b": 5.238, "c": 7.32, "beta": 106}, "sites": [["Ba", "1a", 0, 0, 0], ["Ba", "1b", 0.3894, 0.5, 0.6129], ["Fe", "2c", 0.5454, 0.2394, 0.1621], ["Fe", "2c", 0.8427, 0.2397, 0.4551], ["S", "1a", 0.105, 0, 0.4717], ["S", "1a", 0.5231, 0, 0.8986], ["S", "1a", 0.5645, 0, 0.4422], ["S", "1b", 0.2905, 0.5, 0.1378], ["S", "1b", 0.8065, 0.5, 0.1934], ["S", "1b", 0.871, 0.5, 0.711]], "relaxed_in": "r²SCAN", "starting_structure": "a measured one from the Crystallography Open Database", "slab": {"atoms": 72, "thickness_A": 21.1, "surface_cell": {"a": 9.0, "b": 9.0, "gamma": 71.2}}}, "ground_state": {"method": "r²SCAN", "program": "dft", "energy_above_hull_meV_per_atom": 0, "magnetic_order": "antiferromagnetic"}, "notes_on_the_results": {"notes": ["As cut, the slab has an electric field inside, from a polar cut or from charge that passes between its sides, and it wasn't relaxed. Another termination of this face needn't have one. Such a field tilts a slab's levels, and makes its energy depend on its thickness. So its figures are unreliable, and none is given as a value.", "The remaining notes are on the crystal's structure and ground state.", "The crystal's relaxation began in space group Cmcm with 12 atoms in the primitive cell, and didn't keep that symmetry.", "Without a U, the gap in r²SCAN of a compound with moments on an open d shell can be several times too narrow."], "on_the_method": {"known_error": "None applies, since it gives no value."}}, "run_times": {"this_property": ["The learned potential PET-OMat, first guess at the structure, which DFT may not use (24 atoms): 13 s on 4 vCPUs (AMD EPYC).", "The learned potential PET-OMat, screening and relaxations of candidate slabs, 6 runs (at most 96 atoms): from 78 s (1 face) to 5.1 min (12 faces) on 16 vCPUs (AMD EPYC), summing to 15 min.", "r²SCAN single point, 25 runs (spin-polarised): from 18 s (24 atoms, 24 k-points) to 6.4 min (144 atoms, 6 k-points, cell with vacuum) on 16 vCPUs (AMD EPYC), summing to 56 min.", "r²SCAN single point, 2 runs (144 atoms, spin-polarised, cell with vacuum): 19 min (24 k-points) and 22 min (36 k-points) on 32 vCPUs (Intel Xeon).", "r²SCAN single point (144 atoms, 4 k-points, spin-polarised, cell with vacuum): 24 min on 32 vCPUs (AMD EPYC).", "r²SCAN relaxation in a fixed cell, 5 runs (spin-polarised, cell with vacuum): from 98 s (72 atoms, 4 k-points, 7 steps) to 13 min (144 atoms, 6 k-points, 6 steps) on 16 vCPUs (AMD EPYC), summing to 31 min.", "r²SCAN relaxation in a fixed cell (144 atoms, 9 k-points, spin-polarised, cell with vacuum, 6 steps): 6.8 min on 32 vCPUs (AMD EPYC).", "r²SCAN single point with band energies, 3 runs (spin-polarised, cell with vacuum): from 12 min (120 atoms, 9 k-points, bands at 10 k-points) to 18 min (144 atoms, 6 k-points, bands at 12 k-points) on 16 vCPUs (AMD EPYC), summing to 49 min.", "r²SCAN single point with band energies (24 atoms, 12 k-points, bands at 1 k-point, spin-polarised): 38 s on 4 vCPUs (AMD EPYC).", "HSE06 single point with band energies (24 atoms, 12 k-points, bands at 9 k-points, spin-polarised): 3.6 min on 16 vCPUs (AMD EPYC).", "HSE06 single point, out of memory, 3 runs (4 k-points, spin-polarised, cell with vacuum): from 15 s (72 atoms) to 26 s (96 atoms) on 16 vCPUs (AMD EPYC), summing to 64 s.", "Together these used 80 vCPU-hours.", "These runs were for 6 cuts of its faces together."]}}